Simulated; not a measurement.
{"formula": "Rb2LiVTe4", "space_group": "Fddd", "property": "relaxed structure and formation energy", "method": {"name": "r²SCAN+rVV10", "program": "dft"}, "notes": ["A learned potential took the relaxation's first steps, and DFT finished it. No distortion of lower symmetry was looked for, except any that an order of spins or orbitals brings, so the crystal may be unstable against one.", "The values with spin–orbit coupling rest on a further run, with no atom moved. All the others leave it out.", "The hull is built from a list of measured and predicted phases of these elements, in the same method. Most of those were relaxed by a learned potential and then loosely by DFT, which in a few left the potential's cell as it was.", "In our tests the cohesive energies of 22 transition metals missed by 0.4 eV per atom on average, and a compound carries its elements' errors in proportion.", "The formation energy is relative to bcc Rb, bcc Li, bcc V and trigonal Te.", "Our list of phases has no other structure of this formula, so none was compared.", "Without spin–orbit coupling, a narrow gap in r²SCAN+rVV10 of a compound of Sb, Te, Hg or Tl can be too wide as well as too narrow."], "structure": {"origin_choice": 2, "cell": {"a": 6.493, "b": 14.028, "c": 25.285}, "sites": [["Rb", "16g", 0.125, 0.125, 0.4438], ["Li", "8a", 0.125, 0.125, 0.125], ["V", "8b", 0.125, 0.125, 0.625], ["Te", "32h", 0.0972, 0.2729, 0.9328]], "relaxed_in": "r²SCAN+rVV10", "before_relaxation": {"source": "a calculated one, made by putting other elements into a structure from the Materials Project or the Crystallography Open Database and relaxing it with the learned potential PET-OMat", "space_group": "Fddd", "origin_choice": 2, "cell": {"a": 6.508, "b": 14.811, "c": 25.826}, "sites": [["Rb", "16g", 0.125, 0.125, 0.4435], ["Li", "8a", 0.125, 0.125, 0.125], ["V", "8b", 0.125, 0.125, 0.625], ["Te", "32h", 0.0965, 0.2758, 0.9314]]}}, "values": {"formation_energy_eV_per_atom": -0.886, "energy_above_hull_meV_per_atom": 47, "cohesive_energy_eV_per_atom": 3.16, "band_gap_eV": 0.76, "gap_is_direct": true, "least_direct_gap_eV": 0.76, "density_g_per_cm3": 4.26, "volume_Å3_per_atom": 35.98, "magnetic_order": "none", "formation_energy_with_spin_orbit_eV_per_atom": -0.882, "band_gap_with_spin_orbit_eV": 0.75, "least_direct_gap_with_spin_orbit_eV": 0.75, "dimensions_of_bonding": 3, "is_polar": false, "nearest_neighbours_Å": {"V–Te": 2.5, "Li–Te": 2.73, "Rb–Te": 3.71}, "neighbours": {"Rb": "8 Te at 3.71 to 4.02 Å", "Li": "4 Te at 2.73 Å [LiTe₄ tetrahedron, angles 97 to 117°]", "V": "4 Te at 2.50 Å [VTe₄ tetrahedron]", "Te": "1 V at 2.50 Å, 1 Li at 2.73 Å and 4 Rb at 3.71 to 4.02 Å"}, "shortest_distances_of_other_pairs_Å": {"Li–V": 3.25}, "lowest_mixture_of_other_formulas": [{"formula": "VTe2", "space_group": "Pa-3", "share_of_atoms": 0.375, "formation_energy_eV_per_atom": -0.547, "structure_is_by_analogy": true}, {"formula": "RbLiTe", "space_group": "P4/nmm", "share_of_atoms": 0.375, "formation_energy_eV_per_atom": -1.252, "structure_is_by_analogy": true}, {"formula": "Rb2Te2", "space_group": "Pbam", "share_of_atoms": 0.25, "formation_energy_eV_per_atom": -1.033, "structure_is_from": "the Materials Project"}], "energy_above_that_mixture_meV_per_atom": 47}, "notes_on_the_results": {"notes": ["Through its 4 Te, Li shares edges with 2 V. Through its 4 Te, V shares edges with 2 Li. That count leaves out Rb.", "No lower state came from starting with parallel spins.", "The band gap is direct, at Γ."], "on_the_method": {"known_error": "On compounds with a large volume per atom in our tests, it missed measured formation enthalpies by 0.06 eV per atom and volumes by 1.7% on average. Its competing phases and elements may have used any of our builds. Put on one zero, their energies agreed within 0.13 meV per atom in nine of ten, but about one magnetic run in fifty ended in another state."}}, "run_times": {"relaxation_and_ground_state": ["The learned potential PET-OMat, first guess at the structure, which DFT may not use (16 atoms): 7 s on 4 vCPUs (Intel Xeon).", "r²SCAN+rVV10 single point, 4 runs (16 atoms, 20 k-points): from 15 s (light settings) to 26 s (spin-polarised, light settings) on 4 vCPUs (Intel Xeon), summing to 80 s.", "r²SCAN+rVV10 single point (16 atoms, 96 k-points): 17 s on 16 vCPUs (Intel Xeon).", "r²SCAN+rVV10 relaxation, 2 runs (16 atoms): 12 s (81 k-points, 2 steps) and 27 s (48 k-points, 7 steps) on 16 vCPUs (Intel Xeon).", "r²SCAN+rVV10 single point with band energies (16 atoms, 48 k-points, bands at 59 k-points): 26 s on 16 vCPUs (Intel Xeon).", "r²SCAN+rVV10 single point with band energies (16 atoms, 48 k-points, bands at 4 k-points): 24 s on 4 vCPUs (Intel Xeon).", "r²SCAN+rVV10+SOC single point with band energies (16 atoms, 20 k-points, bands at 8 k-points): 25 s on 16 vCPUs (Intel Xeon).", "Together these used 36 vCPU-minutes."]}}